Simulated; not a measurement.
{"formula": "Rh2ZrGa", "space_group": "I4/mmm", "property": "optical response and colour of a metal", "method": {"name": "r²SCAN", "program": "dft", "known_error": "In our tests on 21 metals, its reflectance near 633 nm missed the measured one by 4 percentage points in the median, but by 19 to 28 in copper, TiN and AuAl₂, and in an earlier test by 38 in VN."}, "notes": ["The spectrum is that of independent particles, without local fields or spin–orbit coupling. The free electrons' damping isn't calculated, but taken as 0.1 eV. The transitions between bands are smeared by 0.1 eV, and their lifetimes, which would smooth peaks and dips, are left out.", "A reflectance is a flat surface's at normal incidence, and the colour is that of its mirror reflection in daylight. They and ε are means over polarisations. The film is free-standing and has that mean ε, and the sunlight is AM1.5G. The sphere is far smaller than the wavelength, and a value for a range is a mean over photon energy.", "The lowest plasmon is taken as the first energy at which ε₁ rises through zero with an ε₂ under 2, or under 5 if that zero is sharp. The strongest peak of energy loss can lie far higher. Over 8 eV ε₁ often grazes zero, so the plasmon can be many eV wide, and another zero could have counted. Its energy hasn't been tested against measurement."], "caution": "Some of these results are doubtful; see the notes after them.", "values": {"unscreened_plasma_energy_of_free_electrons_eV": 4.79, "least_unscreened_plasma_energy_over_polarisations_eV": 1.81, "polarisation_of_plasmon_and_onset": "along c", "lowest_plasmon_eV": 14.81, "interband_onset_eV": null, "reflectance_percent": {"450 nm": 47, "550 nm": 49, "633 nm": 46, "650 nm": 46}, "permittivity_at_633_nm": {"ε1": 13, "ε2": 19}, "interband_ε2": {"0.5 eV": 23, "0.75 eV": 13, "1 eV": 13, "1.25 eV": 14, "1.5 eV": 15, "2 eV": 19, "3 eV": 19, "5 eV": 14}, "colour_CIELAB": {"L*": 75, "a*": -2, "b*": 0, "C*": 2}, "sunlight_absorbed_by_an_opaque_piece_percent": 45, "daylight_through_a_10_nm_film_percent": 21, "width_of_hyperbolic_range_eV": 0.77, "absorption_of_a_small_sphere_in_water_um2_per_um3": {"400 to 700 nm": 11, "700 to 1350 nm": 4.7}, "mean_interband_ε2_from_800_to_2500_nm": 15}, "structure": {"cell": {"a": 4.222, "c": 6.96}, "sites": [["Rh", "4d", 0, 0.5, 0.25], ["Zr", "2a", 0, 0, 0], ["Ga", "2b", 0, 0, 0.5]], "relaxed_in": "r²SCAN", "starting_structure": "a calculated one from the Open Quantum Materials Database"}, "ground_state": {"method": "r²SCAN", "program": "dft", "energy_above_hull_meV_per_atom": 0, "magnetic_order": "none"}, "notes_on_the_results": {"notes": ["The free electrons' plasma energy is 4.79 eV (1.8 across c and 7.9 along c). The plasmon is given for light polarised along c, where the crystal conducts best. That polarisation's ε₁ first rises through zero at 1.88 eV, but with an ε₂ of 7.0 that is too damped to count as a plasmon. The lowest zero that is sharp, or has little loss, is the plasmon at 14.81 eV.", "Up to 8 eV, the mean ε₂ of the transitions between bands has a local peak of 22 at 2.2 eV. For light polarised along c, the ε₂ of the transitions between bands is already over 1 at 0.3 eV, the lowest energy that is looked at, so no onset is given. A clear window, in which it stays under 1 just above the plasmon, is looked for only where the plasmon lies under 5 eV.", "At 633 nm, by axis, ε is 19 + 24i across c and 1.8 + 7.4i along c. Depending on the polarisation, it reflects 52% across c and 33% along c, a contrast of 19 points.", "Between 0.5 and 5 eV, a small sphere of it in water absorbs with its most prominent peak at 1.75 eV, where its cross-section for each volume is 12 μm² per μm³ and ε is −3.3 + 6.6i for the polarisation that absorbs most. By 5 eV that cross-section has risen further, to 37. The sphere's plasmon needs ε₁ near −3.5 and a small ε₂.", "From 0.80 eV to 1.57 eV the crystal is hyperbolic: ε₁ is negative for one polarisation and positive for another, and in both larger in size than ε₂. The loss matters least at 1.12 eV, where ε is 21 + 18i across c and −31 + 9.5i along c. Its lower end is set by the positive ε₁, and just beyond it ε is 18 + 19i across c. Its upper end is set by the positive ε₁, and just beyond it ε is 20 + 20i across c.", "Its free electrons move almost only along one direction. Such a metal often opens a gap by a Peierls distortion, which needs a larger cell or less symmetry than the relaxation allows."]}, "run_times": {"this_property": ["r²SCAN single point with independent-particle optics (4 atoms, 10×10×10 k-mesh, 35 empty bands): 3.1 min on 4 vCPUs (AMD EPYC)."]}}